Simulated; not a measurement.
{"formula": "C10H6N2O4S", "space_group": "P-1", "property": "effective masses", "method": {"name": "r²SCAN+rVV10 without spin–orbit coupling or phonons, as the bare bands' conductivity masses, averaged over each edge's carriers at 300 K", "program": "The DFT code and BoltzTraP2 26.3.1"}, "notes": ["A carrier's mass is the harmonic mean over directions.", "The distance to the next band is the least at one k-point, among the states within 0.1 eV of the edge.", "Coordinates of k are in the reciprocal axes of the conventional cell."], "caution": "The crystal's structure or ground state is in some doubt; see the notes after the results.", "values": {"electron_mass_mₑ": 3.0, "electron_masses_by_direction_mₑ": {"at 12° from a": 1.3, "at 8° from b": 5.0, "normal to the ab plane": 29}, "electron_density_of_states_mass_mₑ": 4.5, "effective_density_of_conduction_states_at_300_K_per_cm3": 2.4e+20, "conduction_bottom_at": "zone-boundary point k = (0.5, 0, 0)", "distance_to_the_next_conduction_band_eV": 0.0, "hole_mass_mₑ": 3.9, "hole_masses_by_direction_mₑ": {"at 4° from a": 1.5, "at 16° from c": 14, "at 4° from the normal to the ac plane": 35}, "hole_density_of_states_mass_mₑ": 4.1, "effective_density_of_valence_states_at_300_K_per_cm3": 2.1e+20, "valence_top_at": "zone-boundary point k = (0.5, 0.5, −0.5)", "distance_to_the_next_valence_band_eV": 0.38}, "structure": {"cell": {"a": 4.792, "b": 10.806, "c": 10.6, "alpha": 116.05, "beta": 101.46, "gamma": 93.84}, "sites": [["C", "2i", 0.0111, 0.1732, 0.3648], ["C", "2i", 0.0184, 0.0781, 0.8185], ["C", "2i", 0.0891, 0.0702, 0.2458], ["C", "2i", 0.1116, 0.3143, 0.4153], ["C", "2i", 0.1982, 0.1493, 0.7805], ["C", "2i", 0.2791, 0.1133, 0.1822], ["C", "2i", 0.293, 0.3571, 0.3494], ["C", "2i", 0.3007, 0.3015, 0.8749], ["C", "2i", 0.378, 0.2547, 0.2358], ["C", "2i", 0.4344, 0.7388, 0.2988], ["H", "2i", 0.0488, 0.8561, 0.0847], ["H", "2i", 0.0466, 0.3909, 0.507], ["H", "2i", 0.1317, 0.8543, 0.5808], ["H", "2i", 0.349, 0.0369, 0.0925], ["H", "2i", 0.3658, 0.4663, 0.3828], ["H", "2i", 0.3863, 0.546, 0.1128], ["O", "2i", 0.2174, 0.3728, 0.9821], ["O", "2i", 0.2685, 0.7117, 0.359], ["O", "2i", 0.3118, 0.5777, 0.7723], ["O", "2i", 0.3499, 0.7933, 0.9316], ["N", "2i", 0.4145, 0.702, 0.8273], ["N", "2i", 0.4932, 0.6485, 0.1721], ["S", "2i", 0.3554, 0.0909, 0.6345]], "relaxed_in": "r²SCAN+rVV10", "starting_structure": "a measured one from the Crystallography Open Database"}, "ground_state": {"method": "r²SCAN+rVV10", "program": "dft", "energy_above_hull_meV_per_atom": 351, "magnetic_order": "none"}, "notes_on_the_results": {"notes": ["The remaining notes are on the crystal's structure and ground state.", "Its volume ends 6% smaller than in the measured structure from which it began. The calculation leaves out thermal and zero-point expansion.", "In our tests on crystals of molecules, so narrow a gap in r²SCAN+rVV10 was typically 25 to 40% narrower than HSE06's, which may itself be too narrow."], "on_the_method": {"known_error": "We have no test on crystals of molecules or on bands as narrow as its electrons' and holes', whose masses depend strongly on the functional, and whose real carriers often hop as small polarons."}}, "run_times": {"this_property": ["r²SCAN+rVV10 single point with band energies, 6 runs (46 atoms, 24 k-points): from 6 s (bands at 1 k-point) to 39 s (bands at 320 k-points) on 16 vCPUs (AMD EPYC), summing to 2.5 min.", "BoltzTraP2, band interpolation and Boltzmann transport (46 atoms, 4 bands, 547 irreducible k-points): 4 s on 4 vCPUs (AMD EPYC).", "Together these used 41 vCPU-minutes."]}}